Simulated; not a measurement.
{"formula": "Sr2NiGa7", "space_group": "P-4m2", "property": "orbital make-up of the electronic states", "method": {"name": "r²SCAN, with Löwdin's projections of the states", "program": "our DFT code", "known_error": "In our tests on 61 crystals, our DFT code and VASP agreed within 0.05 eV on a centre and 1 point on a share nine times in ten, but another choice of orbitals often changes a share by 10 to 60% of itself, and typically moves a centre by 0.1 eV, or by 0.3 for an early metal's d and 0.7 for a metal's p."}, "notes": ["Our DFT code projects the states on free atoms' orbitals, made orthogonal by Löwdin's method, and our own script averages over energy, so counts and shares are approximate.", "A shell's centre is the mean energy of the middle 80% of its filled states, over all its element's atoms, and its marks are the means around their 10% and 90% points. Its count includes its share of the bonds, so a formally empty shell has one too.", "Energies are from the Fermi level, and states are counted down to −12 eV, or −17 for Ga 4s and Ga 4p. A shell may have gaps between its marks, so its centre is a mean and needn't be a level. Weight in a distant band can pull a mark far out, and the centre too.", "Densities of states are of both spins, and are converged to about 5%, except beside narrow peaks and in dips. Those at the Fermi level are averaged over about 0.1 eV, so beside a steep edge they take in its tail.", "The rest of the states lies in shells that aren't named, such as most elements' outer s, or in no orbital, as between the atoms. Most metals' empty p shells aren't projected on, so their neighbours' counts and shares take in part of that weight.", "The empty d shell of Sr is projected on for the shares, and not for the counts.", "The d shell of Sr is wide enough to take in part of the neighbours' states, so its weight at the Fermi level can be too high."], "structure": {"cell": {"a": 4.299, "c": 10.766}, "sites": [["Sr", "2g", 0, 0.5, 0.2439], ["Ni", "1a", 0, 0, 0], ["Ga", "1b", 0.5, 0.5, 0], ["Ga", "1c", 0.5, 0.5, 0.5], ["Ga", "1d", 0, 0, 0.5], ["Ga", "2g", 0, 0.5, 0.6389], ["Ga", "2g", 0, 0.5, 0.8791]], "relaxed_in": "r²SCAN", "starting_structure": "a calculated one from the Alexandria database"}, "values": {"filled_shells": {"Ni 3d": {"electrons_per_atom": 8.9, "centre_eV": -1.41, "lower_mark_eV": -2.3, "upper_mark_eV": -0.6}, "Ga 4s": {"electrons_per_atom": 1.1, "centre_eV": -6.66, "lower_mark_eV": -9.8, "upper_mark_eV": -2.4}, "Ga 4p": {"electrons_per_atom": 2.3, "centre_eV": -3.23, "lower_mark_eV": -7.9, "upper_mark_eV": -0.7}}, "states_at_the_fermi_level_per_eV_per_atom": 0.36, "mean_states_per_eV_per_atom_in_ranges_from_the_fermi_level": {"−1.5 to 0 eV": 0.64, "−0.3 to 0 eV": 0.39, "0 to 0.3 eV": 0.33, "0 to 1.5 eV": 0.27}, "shares_at_the_fermi_level_percent": {"Ga 4p": 49, "Ni 3d": 18, "Sr 4d": 17, "Ga 4s": 10, "the rest": 5}, "states_at_the_fermi_level_per_eV_per_atom_of_its_element": {"Sr 4d": 0.31, "Ni 3d": 0.67, "Ga 4s": 0.051, "Ga 4p": 0.25}}, "ground_state": {"method": "r²SCAN", "program": "our DFT code", "energy_above_hull_meV_per_atom": 68, "magnetic_order": "none"}, "notes_on_the_results": {"notes": ["Within 1.5 eV of the Fermi level the density of states, per eV and atom and averaged over about 0.1 eV, is highest (0.92) at −1.25 eV. It stays above half of that from −2.58 to −0.33 eV, which reaches beyond those 1.5 eV. Within 1.5 eV of the Fermi level it is lowest (0.089) at +1.10 eV."]}, "run_times": {"this_property": ["Our DFT code, r²SCAN single point with density of states, 2 runs (10 atoms, 256 k-points, 1,350-point k-mesh for the density of states): 29 s each on 16 vCPUs (AMD EPYC).", "Of these, the runs added for the analysis of the shells (methods run: r²SCAN) used 7.7 vCPU-minutes.", "Of these, the runs added for the analysis of the Fermi level (methods run: r²SCAN) used 7.7 vCPU-minutes.", "A calculation may also rest on runs that weren't added for it."]}}